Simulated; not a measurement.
{"formula": "Sr3SnAs4", "space_group": "Pnma", "property": "point defect", "of": {"defect": "S on As's site", "site": ["As", "4c", 0.1849, 0.25, 0.7879]}, "method": {"name": "r²SCAN+rVV10 supercell at one k-point, searched from several starting structures in PBEsol, corrected for its size, and set against HSE06's band edges", "program": "VASP 6.6.1, with our DFT code for the band edges and the permittivity, and pydefect 0.10.1 for the correction"}, "notes": ["Only the nearest neighbours are listed, so longer bonds may be left out."], "caution": "Some of these results are doubtful; see the notes after them.", "structure": {"cell": {"a": 8.546, "b": 10.811, "c": 9.982}, "sites": [["Sr", "4c", 0.156, 0.25, 0.0903], ["Sr", "8d", 0.0514, 0.5536, 0.3102], ["Sn", "4c", 0.265, 0.25, 0.5425], ["As", "4c", 0.0205, 0.25, 0.3897], ["As", "4c", 0.1849, 0.25, 0.7879], ["As", "8d", 0.1304, 0.5327, 0.9603]], "relaxed_in": "r²SCAN+rVV10", "starting_structure": "a calculated one from the Alexandria database"}, "values": {"host_band_gap_eV": 1.15, "stable_charges": [1, 0], "further_charges_may_be_stable": true, "transition_levels": [{"charges": "+1/0", "above_valence_band_eV": null, "below_conduction_band_eV": null}], "formation_energy_with_fermi_level_at_valence_band_top_eV": {"+1": 0.3, "0": null}, "formation_energy_with_fermi_level_in_mid_gap_eV": 0.87, "growth_for_these_energies": {"favours_the_defect": "most", "chemical_potentials_from_elements_at_0_K_eV": {"S": -2.48, "As": -0.16}, "in_equilibrium_with": ["the phases into which the crystal would decompose, in its place", "solid Sr₃As₄ from the Materials Project", "solid SrAs₃ from the Materials Project", "solid SrS from the Materials Project"]}, "unpaired_electrons": {"+1": 0, "0": 1}}, "ground_state": {"method": "r²SCAN+rVV10", "program": "our DFT code", "energy_above_hull_meV_per_atom": 83, "magnetic_order": "none"}, "notes_on_the_results": {"notes": ["Charges from +1 to −1 were calculated, in a supercell of 64 atoms whose images lie 13.1 Å apart. There, at one mean-value k-point, away from Γ, VASP relaxed twelve defect structures with PBEsol, and then, with r²SCAN+rVV10, the best at each charge that the defect held. A relaxation stops, often at its first step in the second functional, once it is predicted to gain under 4 meV more in the first or 8 meV in the second, and that gain is counted. One that runs out of steps may have up to 50 meV left. The size correction (after Kumagai and Oba) uses a static permittivity of 19 to 29 by axis. Of three sites it is on the one that is lowest at a charge of +1, by 0.40 and 1.17 eV in PBEsol. Its other charges were started only there, and on another site its levels may differ.", "Aligned by the mean electrostatic potential, HSE06's valence-band top lies 0.16 eV below r²SCAN+rVV10's, and its conduction-band bottom 0.10 eV above r²SCAN+rVV10's, whose gap is 0.89 eV with the supercell's settings. These values leave out spin–orbit coupling, which hardly changes the ground state's gap. Unless it is said below, a deep level stays put while those edges move, so its depth changes by that edge's shift.", "It isn't known whether the defect can turn negative.", "At a charge of +1, it has 1 Sn at 2.56 Å and 5 Sr at 3.03 to 3.09 Å, where As had 1 Sn at 2.54 Å and 5 Sr at 3.03 to 3.10 Å. At a charge of 0 the defect has the localised electron. It is shared by two As that were already bonded, and hold 27% of its orbital each. Their bond lengthens from 2.47 to 2.82 Å. The first As's bond to Sn, of 2.66 Å, shortens by 0.09 Å, and its 5 bonds to Sr, of 3.24 to 3.56 Å, change by between −0.24 and +0.18 Å.", "These energies put the crystal 83 meV per atom above its competing phases of other formulas, so it is taken as level with them, which narrows the chemical potentials' range or fixes them.", "At a charge of −1 the extra electrons spread widely from each of the search's usual starting structures that settled in PBEsol, whose conduction band lies too low. So four distorted starting structures were relaxed again at a k-point where that band lies 0.17 eV higher. The lowest structure that kept those electrons localised wasn't the best at that charge back at the usual k-point. A DX centre isn't ruled out.", "These further numbers aren't settled. A state at a charge of −1 isn't counted, since this method can't put a further, loosely held electron on the same footing as the trapped first one. If it is counted, then by r²SCAN+rVV10's own states, at +1 and −1, without the trapped one, (+1/−1) lies 0.05 eV below the conduction-band bottom. A carrier in a wide orbital is counted from its band edge there, and moves with it from r²SCAN to HSE06. The energy of so spread an electron depends on the cell. At its one k-point, the perfect crystal's lowest empty level lies 0.10 eV above the conduction-band bottom. The distortion that traps the electron costs 0.64 eV, so that its light would peak at 0.43 eV.", "At a charge of 0 the electron is loosely trapped. In our tests such ones came out up to 1.1 eV deeper than in HSE06, so that charge's energy and levels aren't settled.", "These numbers aren't settled, and are only for information. With the Fermi level at the valence-band top, the formation energy came out at 1.38 eV at a charge of 0. A localised carrier's energy is from an orbital of the distorted cell without it, and moves with its band edge from r²SCAN to HSE06. Counted from the valence-band top, the runs put the level (+1/0) at 1.08 eV.", "No growth is in equilibrium with so unstable a crystal. Its own atoms' chemical potentials are on average 0.08 eV higher than those that are used, and one element's may be many times that, which would shift the formation energies, but not the levels.", "The remaining notes are on the crystal's structure and ground state.", "At its size, the gap in r²SCAN+rVV10 is typically 20 to 40% too narrow, by our tests, and can be under half the real one."], "on_the_method": {"known_error": "Twenty donors' levels were 0.15 eV from measured ones on average, but the seven deeper than 0.1 eV were 0.4 off and the worst 1.4; formation energies were 0.5 eV off for Schottky and Frenkel pairs, nearly all in halides, and a like calculation of neutral oxygen vacancies was 0.8 eV off."}}, "run_times": {"this_property": ["Our DFT code, r²SCAN single point, 2 runs (32 atoms): 9 s (54 k-points) and 12 s (3×3×3 k-mesh) on 16 vCPUs (AMD EPYC).", "Our DFT code, r²SCAN single point with band energies, 4 runs (32 atoms, 36 k-points): from 17 s (bands at 4 k-points) to 43 s (bands at 22 k-points) on 16 vCPUs, summing to 2.0 min.", "Our DFT code, HSE06 single point with band energies (32 atoms, 8 k-points, bands at 5 k-points): 3.9 min on 32 vCPUs (AMD EPYC).", "Our DFT code, r²SCAN DFPT Γ-point phonons, permittivity and Born charges with their ground state (32 atoms, 36 k-points, 288-point k-mesh for the density and further k-points of its own for the field's response): 19 min on 32 vCPUs (Intel Xeon).", "pydefect, finite-size charge corrections, 19 runs: 1 to 4 s each on 4 vCPUs, summing to 45 s.", "Its runs, timed or not, include those on the perfect crystal, and any on an element, but not those behind its hull of competing phases."]}}